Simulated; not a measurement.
{"formula": "LaAg(SO4)2", "space_group": "P-3m1", "property": "elastic stiffness", "method": {"name": "r²SCAN, from the stresses under strains of about 1% with the atoms relaxed, at 0 K", "program": "dft", "known_error": "In our tests of r²SCAN on semiconductors and insulators without moments, the bulk modulus was typically 6% from the measured one (167 crystals), and the shear modulus 4%, mostly too high (57)."}, "notes": ["The constants are the independent ones, in Voigt's notation, with x along a and y in the plane of a and b.", "The first three moduli are a polycrystal's, as Hill's means of Reuss's and Voigt's bounds, and they give the sound speeds and the Debye temperature. The hydrostatic bulk modulus is a single crystal's, in the limit of zero pressure. The minimum conductivity is Cahill's estimate of what vibrations alone would carry in the same solid fully disordered, at high temperature, and isn't the crystal's.", "An elastically stable crystal can still have unstable vibrations.", "The remaining notes are on the crystal's structure and ground state.", "r²SCAN puts Cu's and Ag's filled d levels too high, so such a compound's gap is typically 0.8 to 1.5 eV too narrow, and can close."], "caution": "Some of these results are doubtful; see the notes after them.", "values": {"bulk_modulus_GPa": 63.3, "shear_modulus_GPa": 10.8, "young_modulus_GPa": 30.8, "poisson_ratio": 0.42, "elastically_stable": true, "elastic_constants_GPa": {"C11": 89.5, "C12": 58.7, "C13": 45.5, "C33": 92.1, "C44": 5.3, "C14": -2.7}, "density_g_per_cm3": 4.04, "hydrostatic_bulk_modulus_GPa": 63.2, "bulk_modulus_bounds_GPa": [63.2, 63.4], "shear_modulus_bounds_GPa": [8.4, 13.3], "universal_anisotropy_index": 2.9, "bulk_over_shear_modulus": 5.84, "young_moduli_along_x_y_z_GPa": [44.1, 44.1, 64.2], "linear_compressibilities_along_x_y_z_per_TPa": [4.9, 4.9, 6.02], "longitudinal_sound_speed_km_per_s": 4.39, "transverse_sound_speed_km_per_s": 1.64, "mean_sound_speed_km_per_s": 1.86, "debye_temperature_K": 224, "minimum_lattice_thermal_conductivity_W_per_m_K": 0.7}, "structure": {"cell": {"a": 5.2, "c": 7.7}, "sites": [["Ag", "1a", 0, 0, 0], ["La", "1b", 0, 0, 0.5], ["S", "2d", "1/3", "2/3", 0.3055], ["O", "2d", "1/3", "2/3", 0.4998], ["O", "6i", 0.1777, 0.8223, 0.2456]], "relaxed_in": "r²SCAN", "starting_structure": "a calculated one from the Alexandria database"}, "ground_state": {"method": "r²SCAN", "program": "dft", "energy_above_hull_meV_per_atom": 45, "magnetic_order": "none"}, "notes_on_the_results": {"notes": ["The crystal is so anisotropic that its polycrystal's shear modulus, and what follows from that, is only a rough guide.", "The remaining notes are on the crystal's structure and ground state.", "The crystal lies 45 meV per atom above another structure of this formula, one built by analogy with a form of NaLaS₂O₈, in space group P-1."]}, "run_times": {"this_property": ["r²SCAN relaxation in a fixed cell for the elastic constants, 4 runs (12 atoms, 144 k-points): from 16 s (6 steps) to 19 s (5 steps) on 16 vCPUs (Intel Xeon), summing to 69 s.", "r²SCAN relaxation in a fixed cell for the elastic constants (12 atoms, 144 k-points, 2 steps): 11 s on 4 vCPUs (Intel Xeon).", "Together these used 19 vCPU-minutes."]}}